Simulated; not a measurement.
{"formula": "SrAuGe", "space_group": "P6_3/mmc", "property": "orbital make-up of the electronic states", "method": {"name": "r²SCAN, with Löwdin's projections of the states", "program": "our DFT code", "known_error": "In our tests on 61 crystals, our DFT code and VASP agreed within 0.05 eV on a centre and 1 point on a share nine times in ten, but another choice of orbitals often changes a share by 10 to 60% of itself, and typically moves a centre by 0.1 eV, or by 0.3 for an early metal's d and 0.7 for a metal's p."}, "notes": ["Our DFT code projects the states on free atoms' orbitals, made orthogonal by Löwdin's method, and our own script averages over energy, so counts and shares are approximate.", "A shell's centre is the mean energy of the middle 80% of its filled states, over all its element's atoms, and its marks are the means around their 10% and 90% points. Its count includes its share of the bonds, so a formally empty shell has one too.", "Energies are from the Fermi level, and states are counted down to −12 eV, or −17 for Ge 4s and Ge 4p. A shell may have gaps between its marks, so its centre is a mean and needn't be a level. Weight in a distant band can pull a mark far out, and the centre too.", "Densities of states are of both spins, and are converged to about 5%, except beside narrow peaks and in dips. Those at the Fermi level are averaged over about 0.1 eV, so beside a steep edge they take in its tail.", "The rest of the states lies in shells that aren't named, such as most elements' outer s, or in no orbital, as between the atoms. Most metals' empty p shells aren't projected on, so their neighbours' counts and shares take in part of that weight.", "The empty d shell of Sr is projected on for the shares, and not for the counts.", "The d shell of Sr is wide enough to take in part of the neighbours' states, so its weight at the Fermi level can be too high.", "These states are calculated without spin–orbit coupling, which would split Au 5d."], "caution": "The crystal's structure or ground state is in some doubt; see the notes after the results.", "structure": {"cell": {"a": 4.403, "c": 9.099}, "sites": [["Sr", "2a", 0, 0, 0], ["Au", "2c", "1/3", "2/3", 0.25], ["Ge", "2d", "1/3", "2/3", 0.75]], "relaxed_in": "r²SCAN", "starting_structure": "a calculated one from the Alexandria database"}, "values": {"filled_shells": {"Au 5d": {"electrons_per_atom": 9.7, "centre_eV": -4.78, "lower_mark_eV": -5.6, "upper_mark_eV": -3.7}, "Ge 4s": {"electrons_per_atom": 1.7, "centre_eV": -8.25, "lower_mark_eV": -9.6, "upper_mark_eV": -2.7}, "Ge 4p": {"electrons_per_atom": 3.6, "centre_eV": -2.12, "lower_mark_eV": -5.5, "upper_mark_eV": -0.3}}, "states_at_the_fermi_level_per_eV_per_atom": 0.51, "mean_states_per_eV_per_atom_in_ranges_from_the_fermi_level": {"−1.5 to 0 eV": 0.6, "−0.3 to 0 eV": 0.67, "0 to 0.3 eV": 0.52, "0 to 1.5 eV": 0.33}, "shares_at_the_fermi_level_percent": {"Ge 4p": 58, "Sr 4d": 22, "Au 5d": 10, "Ge 4s": 2, "the rest": 8}, "states_at_the_fermi_level_per_eV_per_atom_of_its_element": {"Sr 4d": 0.33, "Au 5d": 0.15, "Ge 4s": 0.027, "Ge 4p": 0.88}}, "ground_state": {"method": "r²SCAN", "program": "our DFT code", "energy_above_hull_meV_per_atom": 12, "magnetic_order": "ferromagnetic"}, "notes_on_the_results": {"notes": ["Within 1.5 eV of the Fermi level the density of states, per eV and atom and averaged over about 0.1 eV, is highest (0.89) at −0.30 eV. It stays above half of that from −1.38 to +0.23 eV. Within 1.5 eV of the Fermi level it is lowest (0.15) at +0.75 eV.", "The remaining notes are on the crystal's structure and ground state.", "The crystal lies 12 meV per atom above another structure of this formula, one from our own calculations in space group Imm2.", "DFT often gives a metal weak moments that the real one lacks, so this one's may not be real."]}, "run_times": {"this_property": ["Our DFT code, r²SCAN single point with density of states, 4 runs (6 atoms, 2,312-point k-mesh for the density of states, spin-polarised): from 24 s (324 k-points) to 46 s (1,176 k-points) on 16 vCPUs (Intel Xeon), summing to 2.5 min.", "Of these, the runs added for the analysis of the shells (methods run: r²SCAN) used 19 vCPU-minutes.", "Of these, the runs added for the analysis of the Fermi level (methods run: r²SCAN) used 22 vCPU-minutes.", "A calculation may also rest on runs that weren't added for it."]}}